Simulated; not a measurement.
{"formula": "Ag6Mo10O33", "space_group": "P-1", "property": "relaxed structure and ground state", "method": {"name": "revPBE", "program": "dft", "in_general": "The crystal is relaxed with density functional theory in a plane-wave PAW code, using revPBE, a GGA functional, with spin. DFT starts from a learned potential's guess (PET-MAD or PET-OMat) where that lies near the starting structure, and from the starting structure too where the guess goes far. A few collinear magnetic orders are tried wherever a moment survives, and the relaxation keeps the starting symmetry unless such an order lowers it. All this is at 0 K, for perfectly ordered crystals, without zero-point energy, spin–orbit coupling, a Hubbard U or long-range dispersion forces."}, "caution": "Some of these results are doubtful; see the notes after them.", "structure": {"cell": {"a": 7.719, "b": 9.309, "c": 14.088, "alpha": 82.26, "beta": 88.28, "gamma": 85.23}, "sites": [["Ag", "2i", 0.2561, 0.5257, 0.379], ["Ag", "2i", 0.1985, -0.0138, 0.2919], ["Ag", "2i", 0.2429, 0.6321, 0.84], ["Mo", "2i", 0.0083, 0.7944, 0.5136], ["Mo", "2i", 0.1395, 0.2609, 0.964], ["Mo", "2i", 0.2496, -0.0217, 0.6513], ["Mo", "2i", 0.2219, 0.9081, 1.0504], ["Mo", "2i", 0.4914, 0.2004, 0.5018], ["O", "1a", 0, 0, 0], ["O", "2i", -0.0118, 0.0356, 0.3988], ["O", "2i", -0.006, 0.6513, 0.6027], ["O", "2i", 0.2109, 0.1139, 0.7211], ["O", "2i", 0.0542, 0.7584, 0.1054], ["O", "2i", 0.0645, 0.3069, 0.0735], ["O", "2i", 0.0811, 0.7131, 0.4123], ["O", "2i", 0.2253, 0.1533, 0.5161], ["O", "2i", 0.2753, 0.8193, 0.7327], ["O", "2i", 0.2477, 0.4051, 0.9045], ["O", "2i", 0.2704, 0.8377, 0.5252], ["O", "2i", 0.3131, 0.9121, 0.1627], ["O", "2i", 0.2971, 0.097, 0.9876], ["O", "2i", 0.4998, 0.3112, 0.589], ["O", "2i", 0.4251, 0.3209, 0.4004], ["O", "2i", 0.4796, 0.0026, 0.5979], ["O", "2i", 0.343, 0.7928, 0.9853]], "relaxed_in": "revPBE", "starting_structure": "a calculated one from the Materials Project", "before_relaxation": {"space_group": "P-1", "cell": {"a": 7.667, "b": 8.442, "c": 11.47, "alpha": 82.43, "beta": 77.37, "gamma": 73.87}, "sites": [["Ag", "2i", 0.1618, 0.478, 0.2111], ["Ag", "2i", 0.3465, 0.0054, 0.2482], ["Ag", "2i", 0.4448, 0.4763, 0.7622], ["Mo", "2i", 0.0717, 0.7691, 0.51], ["Mo", "2i", 0.144, 0.1979, 0.9696], ["Mo", "2i", 0.1835, 0.0003, 0.6818], ["Mo", "2i", 0.2967, 0.7968, 0.9849], ["Mo", "2i", 0.4312, 0.2256, 0.4888], ["O", "1a", 0, 0, 0], ["O", "2i", 0.0312, 0.0079, 0.3786], ["O", "2i", 0.0375, 0.6272, 0.6323], ["O", "2i", 0.0976, 0.1676, 0.7729], ["O", "2i", 0.1128, 0.6703, 0.0242], ["O", "2i", 0.1725, 0.203, 0.1175], ["O", "2i", 0.1845, 0.6534, 0.3881], ["O", "2i", 0.1849, 0.1757, 0.5182], ["O", "2i", 0.2192, 0.8287, 0.7875], ["O", "2i", 0.2456, 0.3508, 0.8883], ["O", "2i", 0.2958, 0.826, 0.5342], ["O", "2i", 0.337, 0.7961, 0.1305], ["O", "2i", 0.3489, 0.0055, 0.9206], ["O", "2i", 0.39, 0.3751, 0.5887], ["O", "2i", 0.4022, 0.3348, 0.3491], ["O", "2i", 0.4461, 0.0126, 0.6207], ["O", "2i", 0.4904, 0.6521, 0.9153]]}}, "values": {"volume_Å3_per_atom": 20.4, "density_g_per_cm3": 3.55, "formation_energy_eV_per_atom": -1.512, "band_gap_eV": 2.19, "least_direct_gap_eV": 2.2, "magnetic_order": "none"}, "notes_on_the_results": {"notes": ["Relaxed Ag₆Mo₁₀O₃₃: space group P-1, 49 atoms in the primitive cell, 20.40 Å³ per atom, 3.55 g/cm³", "Neighbours: Ag1 has 4 O (2 at 2.21, 1 at 2.60 and 1 at 2.63 Å, the nearest two 160° apart) [AgO₄, all to one side, with angles of 83 to 165°]. Ag2 has 4 O (2 at 2.17 to 2.24 and 2 at 2.98 to 3.05 Å, the nearest two 157° apart) [AgO₄, with angles of 67 to 157°; 2 more O at 3.39 to 3.43 Å]. Ag3 has 4 O (2 at 2.17 to 2.18 and 2 at 2.69 to 2.85 Å, the nearest two 159° apart) [AgO₄, with angles of 78 to 159°]. Mo1 and Mo5 have 6 O (3 at 1.71 to 1.88, 2 at 2.11 to 2.14 and 1 at 2.49 to 2.58 Å) [MoO₆ octahedron, uneven bonds, angles 71 to 104°]. Mo2 has 4 O at 1.73 to 1.87 Å [MoO₄ tetrahedron, angles 107 to 117°]. Mo3 has 6 O (4 at 1.70 to 2.01 and 2 at 2.34 Å) [MoO₆ octahedron, uneven bonds, angles 70 to 105°]. Mo4 has 5 O at 1.71 to 2.04 Å. O1 has 2 Mo at 1.96 Å (180° apart). O2 has 3 Mo (1 at 2.01, 1 at 2.14 and 1 at 2.58 Å) and 1 Ag at 2.24 Å. O3, O6, O14 and O17 have 1 Mo at 1.71 to 1.73 Å and 1 Ag at 2.60 to 2.85 Å (Mo–O–Ag 125 to 138°). O4 has 1 Mo at 1.70 Å. O5 and O13 have 2 Mo at 1.84 to 2.04 Å (118 to 121° apart). O7, O9, O10, O12 and O15 have 1 Mo at 1.74 to 1.76 Å and 1 Ag at 2.17 to 2.21 Å (Mo–O–Ag 130 to 167°). O8 and O11 have 3 Mo (1 at 1.87 to 1.88 and 2 at 2.11 to 2.34 Å). O16 has 3 Mo (1 at 1.93, 1 at 2.14 and 1 at 2.49 Å, the nearest two 112° apart) and 1 Ag at 2.98 Å. The shortest Mo–Mo distance is 3.34 Å and Ag–Mo 3.53 Å.", "DFT ends in this structure from the starting structure. From a learned potential's guess it ends in another form, which isn't clearly lower.", "Formation energy: −1.512 eV per atom, from fcc Ag (space group Fm-3m), bcc Mo (space group Im-3m) and O₂ molecules.", "Magnetism: no moments survive from a start with parallel spins.", "Band gap (revPBE): 2.19 eV, indirect, from a point near k = (0.12, −0.18, 0.46) to the zone-boundary point k = (0.5, 0.5, 0). The least direct gap is 2.20 eV, at a point near k = (0.11, −0.27, 0.43). Here k is in the reciprocal axes of the conventional cell."]}, "run_times": {"this_calculation": ["The learned potential PET-MAD, first guess at the structure, which DFT may not use (49 atoms): 22 s on 4 vCPUs (AMD EPYC).", "revPBE single point, 4 runs (49 atoms): from 20 s (18 k-points, spin-polarised) to 63 s (60 k-points) on 16 vCPUs, summing to 2.4 min.", "revPBE relaxation, 5 runs (49 atoms): from 11 s (12 k-points, 2 steps) to 79 s (18 k-points, 20 steps) on 16 vCPUs (AMD EPYC), summing to 3.1 min.", "revPBE single point with band energies, 2 runs (49 atoms, 12 k-points): 36 s (bands at 68 k-points) and 41 s (bands at 62 k-points) on 16 vCPUs.", "Together these used 1.8 vCPU-hours."]}}